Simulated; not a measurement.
{"series": "Mo through monolayer 1H-MoS₂ with two S vacancies, one in each face and as close as they can be, under biaxial tension", "what_changes": "the strain", "about": "These values are gathered from the members' own records, and the series may have further members that aren't given here. A pair of members is compared in the methods that have both. The methods disagree on it if two put it in opposite orders, each by more than any stated margin, and it's otherwise too close to tell if one is within that margin. Signs are counted likewise. A percentage is null where the mean size is within the margin. Agreement between methods doesn't show that they're right.", "quantities": [{"quantity": "the barrier for one neutral atom to pass through, from where it lands on the upper face (0 where it falls into the opening; a low one can hide a deep trap, as it leaves out the energy to get away), in eV", "methods_and_checks": ["Plane-wave PAW DFT in our DFT code, on a neutral, free-standing sheet. r²SCAN+rVV10 (in TaS₂ and NbS₂, rev-vdW-DF2) relaxed the minima and paths, which the learned potential PET-MAD-S 1.6 proposed, and the other functionals are single points at its structures. The barriers are unchecked, as we found no measured one for a metal's passage through a known opening. Against related measurements, mostly on supported sheets or bulk crystals, r²SCAN+rVV10 missed two of our marks. Taking a top under the free atom's energy plus 0.3 eV as passable, it gave 4 of 5 reported outcomes (3 of them inferred with DFT's help), but not the only one that was blocked, Au at bilayer silica. For K on graphene it gave a binding 46% (0.46 eV) stronger, and a height just over 7% lower, than those on graphite, against marks of 25% and 7%. It met our marks on 6 bond lengths in graphene's holes (1.2% off on average; 4 are EXAFS fits of N-doped carbon powders) and on adatoms' sites and magnetism (5 of 6 right, but not Co's site). The search can miss a lower path or minimum. A second one, with other random starts and twice the effort, moved 5 of 58 random cases' barriers by over 0.1 eV: one down by 0.4 eV (53%), and four up by 8 to 14%. Another learned potential led DFT to a barrier over 0.1 eV lower in 2 of 27 (by 4 to 5%), and to such a deeper minimum in 1 of 28 (by 7% of its binding). Cells about twice as large moved 10 barriers by 0.05 eV on average (1.5% of their mean, but 45% of the smallest), and their binding energies by up to 7%, though the cases that depend most on the k-mesh weren't among them. In 4 cases VASP, on the same structures, differed by up to 0.02 eV in the barrier (at most 8%) and up to 0.13 eV in the binding energy (29% of that one)."]}, {"quantity": "the atom's binding energy in the deepest minimum that was found at the opening with the sheet's atoms in their places, from the free atom (positive where it binds), in eV", "methods_and_checks": ["Plane-wave PAW DFT in our DFT code, on a neutral, free-standing sheet. r²SCAN+rVV10 (in TaS₂ and NbS₂, rev-vdW-DF2) relaxed the minima and paths, which the learned potential PET-MAD-S 1.6 proposed, and the other functionals are single points at its structures. The barriers are unchecked, as we found no measured one for a metal's passage through a known opening. Against related measurements, mostly on supported sheets or bulk crystals, r²SCAN+rVV10 missed two of our marks. Taking a top under the free atom's energy plus 0.3 eV as passable, it gave 4 of 5 reported outcomes (3 of them inferred with DFT's help), but not the only one that was blocked, Au at bilayer silica. For K on graphene it gave a binding 46% (0.46 eV) stronger, and a height just over 7% lower, than those on graphite, against marks of 25% and 7%. It met our marks on 6 bond lengths in graphene's holes (1.2% off on average; 4 are EXAFS fits of N-doped carbon powders) and on adatoms' sites and magnetism (5 of 6 right, but not Co's site). The search can miss a lower path or minimum. A second one, with other random starts and twice the effort, moved 5 of 58 random cases' barriers by over 0.1 eV: one down by 0.4 eV (53%), and four up by 8 to 14%. Another learned potential led DFT to a barrier over 0.1 eV lower in 2 of 27 (by 4 to 5%), and to such a deeper minimum in 1 of 28 (by 7% of its binding). Cells about twice as large moved 10 barriers by 0.05 eV on average (1.5% of their mean, but 45% of the smallest), and their binding energies by up to 7%, though the cases that depend most on the k-mesh weren't among them. In 4 cases VASP, on the same structures, differed by up to 0.02 eV in the barrier (at most 8%) and up to 0.13 eV in the binding energy (29% of that one)."], "members": [{"member": "0%", "r²SCAN+rVV10": 3.54, "HSE06+rVV10": 3.79, "rev-vdW-DF2": 4.19, "RPBE": 3.07}, {"member": "2%", "r²SCAN+rVV10": 4.06, "HSE06+rVV10": 4.3, "rev-vdW-DF2": 4.84, "RPBE": 3.6}, {"member": "4%", "r²SCAN+rVV10": 4.66, "HSE06+rVV10": 4.92, "rev-vdW-DF2": 5.38, "RPBE": 4.13}, {"member": "6%", "r²SCAN+rVV10": 5.33, "HSE06+rVV10": 5.78, "rev-vdW-DF2": 5.73, "RPBE": 4.51}], "agreement": {"margin": 0.1, "all methods": {"on_each_member's_sign": {"agree": 4, "disagree": 0}, "on_each_pair's_order": {"agree": 6, "disagree": 0}}, "HSE06+rVV10 against r²SCAN+rVV10": {"on_each_member's_sign": {"agree": 4, "disagree": 0}, "on_each_pair's_order": {"agree": 6, "disagree": 0}, "mean_difference": 0.3, "mean_absolute_difference_as_percent_of_the_mean_size": 6.8, "mean_absolute_difference_in_changes_between_members_as_percent_of_their_mean_size": 10.7}, "rev-vdW-DF2 against r²SCAN+rVV10": {"on_each_member's_sign": {"agree": 4, "disagree": 0}, "on_each_pair's_order": {"agree": 6, "disagree": 0}, "mean_difference": 0.638, "mean_absolute_difference_as_percent_of_the_mean_size": 14.5, "mean_absolute_difference_in_changes_between_members_as_percent_of_their_mean_size": 20.3}, "RPBE against r²SCAN+rVV10": {"on_each_member's_sign": {"agree": 4, "disagree": 0}, "on_each_pair's_order": {"agree": 6, "disagree": 0}, "mean_difference": -0.57, "mean_absolute_difference_as_percent_of_the_mean_size": 13.0, "mean_absolute_difference_in_changes_between_members_as_percent_of_their_mean_size": 19.1}}}]}